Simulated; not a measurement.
{"formula": "CaBiPuO6", "space_group": "P-31c", "property": "altermagnetism and spin splitting", "method": {"name": "r²SCAN+U (U = 1 eV on Pu)", "program": "dft", "known_error": "Its classing of a given order agreed with a second analysis for all 137 antiferromagnets in our tests, so it is as sure as the calculated order and structure."}, "notes": ["These values belong to the calculated collinear order, which may well not be the real one, and another order would have others.", "The values leave out spin–orbit coupling.", "The remaining notes are on the crystal's structure and ground state.", "The moments on plutonium are the spins alone, without the orbital moment, which opposes the spin and is usually as large or larger. The real moments on plutonium, and their order, may be quite different, or they may vanish.", "With spin–orbit coupling a gap in r²SCAN+U is usually too narrow, so it needn't be nearer the real one than the gap without.", "r²SCAN+U can choose the wrong magnetic order, or give one to a crystal that really has none."], "caution": "The crystal's structure or ground state is in some doubt; see the notes after the results.", "structure": {"cell": {"a": 5.814, "c": 9.354}, "sites": [["Ca", "2b", 0, 0, 0], ["Bi", "2c", "1/3", "2/3", 0.25], ["Pu", "2d", "2/3", "1/3", 0.25], ["O", "12i", 0.0427, 0.3761, 0.6336]], "relaxed_in": "r²SCAN+U (U = 1 eV on Pu)", "starting_structure": "a calculated one from the Alexandria database"}, "values": {"is_altermagnet": false, "largest_spin_moment_within_a_sphere_μB": 1.28}, "ground_state": {"method": "r²SCAN+U", "program": "dft", "energy_above_hull_meV_per_atom": 147, "magnetic_order": "antiferromagnetic", "kind_of_order_is_decided_in_this_method": false}, "notes_on_the_results": {"notes": ["In the calculated order, spins are opposed in 1/3 of the Pu–Pu pairs at 5.76 Å and in 2/3 at 5.81 Å. The real crystal's pattern can be another.", "It isn't an altermagnet, since a translation takes one spin's atoms to the other's, which makes the two spins' bands the same at every k-point. None of the orders that were searched is one.", "The remaining notes are on the crystal's structure and ground state.", "The magnetic order is undecided, since the lowest states are too close to rank with confidence.", "The ground state's band edges weren't searched for again with spin–orbit coupling, so its gap with that may be too wide."]}}